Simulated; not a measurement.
{"formula": "TiCoSb", "space_group": "F-43m", "property": "the elastic constants, and the bulk, shear and Young's moduli", "method": {"name": "small strains, starting from the crystal as relaxed in RPBE", "program": "our DFT code", "run_in": "RPBE", "as_run": ["Our DFT code strained the relaxed crystal, in RPBE."], "in_general": "The cell is strained slightly along each independent direction, its atoms are relaxed, and the elastic constants are read from the stresses, in the ground state's own method and magnetic order. The moduli are Hill's means for a dense polycrystal at 0 K. They say how a perfect crystal gives at first, and nothing of when it yields or breaks. Our DFT code, VASP or ABINIT gives the forces and stresses, and our own scripts fit the constants to them. Outside our DFT code they also relax the atoms, and they correct VASP's stress for its cutoff."}, "notes": ["Our DFT code strained the relaxed crystal, in RPBE."], "structure": {"cell": {"a": 5.937}, "sites": [["Ti", "4a", 0, 0, 0], ["Co", "4c", 0.25, 0.25, 0.25], ["Sb", "4b", 0.5, 0.5, 0.5]], "relaxed_in": "RPBE", "starting_structure": "a calculated one from the Materials Project"}, "values": {"bulk_modulus_in_GPa": 132, "shear_modulus_in_GPa": 73, "Young's_modulus_in_GPa": 184}, "notes_on_the_results": {"notes": ["Elastic constants in GPa (atoms relaxed under strains of about 1%): C₁₁ = 245, C₁₂ = 76.0, C₄₄ = 65.8.", "A polycrystal, by Hill's mean: bulk modulus 132 GPa, shear modulus 72.7 GPa, Young's modulus 184 GPa, Poisson's ratio 0.27."]}, "run_times": {"this_calculation": ["Our DFT code, RPBE relaxation in a fixed cell for the elastic constants, 2 runs (3 atoms, 7×7×7 k-mesh, 3 steps): 6 to 7 s each on 4 vCPUs."]}}